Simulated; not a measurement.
{"formula": "ZnAlAsSe", "space_group": "R3m", "property": "relaxed structure and formation energy", "method": {"name": "r²SCAN", "program": "dft", "known_error": "On compounds other than oxides and halides in our tests, it missed measured formation enthalpies by 0.06 eV per atom and volumes by 1.6% on average. Its competing phases and elements may have used one too. Put on one zero, their energies agreed within 0.13 meV per atom in nine of ten, but about one magnetic run in fifty ended in another state."}, "notes": ["A learned potential took the relaxation's first steps, and DFT finished it. No distortion of lower symmetry was looked for, except any that an order of spins or orbitals brings, so the crystal may be unstable against one.", "The hull is built from a list of measured and predicted phases of these elements, in the same method. Most of those were relaxed by a learned potential and then loosely by DFT, which in a few left the potential's cell as it was.", "Our list of phases has no other structure of this formula, so none was compared.", "The gap in r²SCAN is typically 20 to 30% too narrow, by our tests."], "structure": {"cell": {"a": 4.011, "c": 19.629}, "sites": [["Zn", "3a", 0, 0, 0], ["Al", "3a", 0, 0, 0.496], ["As", "3a", 0, 0, 0.1234], ["Se", "3a", 0, 0, 0.6205]], "relaxed_in": "r²SCAN", "before_relaxation": {"source": "a calculated one, made by putting other elements into a structure from the Materials Project or the Crystallography Open Database and relaxing it with the learned potential PET-OMat", "space_group": "R3m", "cell": {"a": 4.055, "c": 19.875}, "sites": [["Zn", "3a", 0, 0, 0], ["Al", "3a", 0, 0, 0.4962], ["As", "3a", 0, 0, 0.1234], ["Se", "3a", 0, 0, 0.6203]]}}, "values": {"formation_energy_eV_per_atom": -0.737, "energy_above_hull_meV_per_atom": 1, "cohesive_energy_eV_per_atom": 3.35, "band_gap_eV": 2.0, "gap_is_direct": true, "least_direct_gap_eV": 2.0, "density_g_per_cm3": 4.49, "volume_Å3_per_atom": 22.79, "magnetic_order": "none", "dimensions_of_bonding": 3, "is_polar": true, "nearest_neighbours_Å": {"Zn–As": 2.42, "Al–As": 2.44, "Al–Se": 2.44}, "neighbours": {"Zn": "1 As at 2.42 Å and 3 Se at 2.49 Å [ZnAsSe₃ tetrahedron]", "Al": "3 As at 2.44 Å and 1 Se at 2.44 Å [AlAs₃Se tetrahedron]", "As": "1 Zn at 2.42 Å and 3 Al at 2.44 Å", "Se": "1 Al at 2.44 Å and 3 Zn at 2.49 Å"}, "shortest_distances_of_other_pairs_Å": {"Zn–Al": 3.94}, "lowest_mixture_of_other_formulas": [{"formula": "AlAs", "space_group": "F-43m", "share_of_atoms": 0.5, "formation_energy_eV_per_atom": -0.626, "structure_is_from": "the Materials Project"}, {"formula": "ZnSe", "space_group": "F-43m", "share_of_atoms": 0.5, "formation_energy_eV_per_atom": -0.851, "structure_is_from": "the Materials Project"}], "energy_above_that_mixture_meV_per_atom": 1}, "notes_on_the_results": {"notes": ["Through its 1 As and 3 Se, Zn shares corners with 6 Zn (Zn–Se–Zn 107°) and 6 Al. Through its 3 As and 1 Se, Al shares corners with 6 Zn and 6 Al (Al–As–Al 111°).", "The formation energy is relative to hcp Zn, fcc Al, black As (not its usual form) and trigonal Se.", "No moments survive from a start with parallel spins.", "The band gap is direct, at Γ."]}, "run_times": {"relaxation_and_ground_state": ["r²SCAN single point, 2 runs (4 atoms): 4 s (108 k-points, spin-polarised) and 4 s (500 k-points) on 4 vCPUs (AMD EPYC 9R45).", "r²SCAN relaxation (4 atoms, 108 k-points, 5 steps): 8 s on 4 vCPUs (Intel Xeon 6975P-C).", "r²SCAN single point with band energies, 2 runs (4 atoms, 108 k-points): 7 s (bands at 68 k-points) and 8 s (bands at 3 k-points) on 4 vCPUs (Intel Xeon).", "Together these used 2.1 vCPU-minutes."]}}